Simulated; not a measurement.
{"formula": "CrSnTaO6", "space_group": "P-31c", "property": "magnetic ordering temperature, exchange couplings and magnons", "method": {"name": "r²SCAN+U (U = 1 eV on Cr) fit to collinear orders' energies, with a classical Monte Carlo", "program": "The DFT code and UppASD 6.0.2", "known_error": "On oxides and fluorides with a U it was mostly too low, and came within a quarter of the measured ordering temperature for 7 of 9 in our first test but only 1 of 11 in a second, where it gave 0.1 to 2 times the measured one, and it was far too high for a ferromagnetic iodide."}, "notes": ["These values belong to the calculated collinear order, which may well not be the real one, and another order would have others.", "The couplings are from the energies of collinear orders, with the relaxed crystal held. 11 runs were made, in cells of up to 36 atoms. The k-meshes have 24 to 48 points.", "The model leaves out anisotropy, which can hold a collinear order against a small gain.", "The Curie–Weiss temperature is much rougher than an ordering temperature, and can have the wrong sign where couplings compete.", "A coupling's neighbours are the number of such pairs that an atom of its first site has, on average.", "With the same couplings, quantum spins S would have mean-field and Curie–Weiss temperatures (S + 1)/S times as large as these classical ones.", "With a U the couplings and magnons may still be too strong. Classical spins order too low, which can hide that in the temperature.", "The values leave out spin–orbit coupling.", "The remaining notes are on the crystal's structure and ground state.", "In our tests on oxides, the gap in r²SCAN with a U missed measured ones by 0.5 eV on average, and was about as often too wide as too narrow.", "r²SCAN+U can choose the wrong magnetic order, or give one to a crystal that really has none."], "caution": "Some of these results are doubtful; see the notes after them.", "values": {"neel_temperature_K": null, "mean_field_temperature_K": null, "curie_weiss_temperature_K": -12, "model_keeps_the_order": false, "magnon_bandwidth_meV": null, "mean_spins_with_what_they_induce_μB": {"Cr": 3.0}, "chief_couplings": [{"pair": "Cr–Cr", "distance_Å": 4.35, "neighbours": 2, "spins": "opposed", "J_meV": -1.66}, {"pair": "Cr–Cr", "distance_Å": 5.16, "neighbours": 6, "spins": "67% opposed", "J_meV": -0.16}, {"pair": "Cr–Cr", "distance_Å": 6.75, "neighbours": 6, "spins": "33% opposed", "J_meV": 0.19}]}, "structure": {"cell": {"a": 5.161, "c": 8.7}, "sites": [["Cr", "2b", 0, 0, 0], ["Sn", "2c", "1/3", "2/3", 0.25], ["Ta", "2d", "2/3", "1/3", 0.25], ["O", "12i", 0.0121, 0.3386, 0.6266]], "relaxed_in": "r²SCAN+U (U = 1 eV on Cr)", "starting_structure": "a calculated one from the Alexandria database"}, "ground_state": {"method": "r²SCAN+U", "program": "dft", "energy_above_hull_meV_per_atom": 177, "magnetic_order": "antiferromagnetic"}, "notes_on_the_results": {"notes": ["They are fitted to E = −Σ J e·e over pairs of unit vectors, so a positive J favours parallel spins. There are 4 couplings, out to 8.7 Å, which take in those of longer bonds. Of the couplings, 1 is too small to tell from none, and taken as none. The fit has no separate term for one bond within that reach, at 6.75 Å, so its coupling is either missing or taken in by others. The fit misses the energies by 0.00 meV per spin, where those energies span 3.7 meV per spin.", "All of one atom's couplings add up to: Cr +4.01 meV. In such a sum each counts as positive where it favours this order. In the model, parallel spins lie 3.6 meV per spin above this order, with the structure held.", "Cooled in UppASD, the model ends in a spiral or canted state, 0.23 meV per spin below this order. That gain is 10.4% of the cooled state's energy. In that state the Cr–Cr pairs at 5.16 Å that are parallel in this order have a mean cosine of −0.50, and the Cr–Cr pairs at 6.75 Å that are opposed in this order have a mean cosine of +0.69.", "In a classical Monte Carlo (UppASD) the cooled state orders at 8.9 K, against 17 K in mean field. Since that state isn't the collinear order that was calculated, neither of its temperatures is given as a value."]}, "run_times": {"this_property": ["r²SCAN+U single point, 9 runs (36 atoms, spin-polarised): from 11 s (48 k-points) to 19 s (24 k-points) on 16 vCPUs (AMD EPYC), summing to 2.2 min.", "r²SCAN+U single point, 2 runs (18 atoms, 48 k-points, spin-polarised): 12 s each on 4 vCPUs (AMD EPYC).", "UppASD, classical Heisenberg Monte Carlo temperature scan with the model's ground state (4 spins and 28 couplings per cell, supercells of some thousands of spins): 39 s on 16 vCPUs (AMD EPYC).", "Together these used 47 vCPU-minutes."]}}